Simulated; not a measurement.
{"formula": "NbFe8Al3", "space_group": "P3m1", "property": "plasma frequency and Fermi velocity", "method": {"name": "r²SCAN", "program": "The DFT code and BoltzTraP2 26.3.1", "known_error": "In our tests on 28 metals, its plasma frequencies missed the measured ones by 13% in the median and were mostly too high, most of all in the magnets Fe and FeSn, at 1.7 and 2.6 times the measured."}, "notes": ["BoltzTraP2 interpolated the bands from 419 irreducible k-points. The sums over the Fermi surface are at 300 K, without spin–orbit coupling. The plasma frequency is Drude's, unscreened. All electrons are taken to have one mean free path λ, which isn't calculated. Correlations that make electrons heavier are left out.", "These are the figures of the magnetic order that is given, and can change much with that order.", "The remaining notes are on the crystal's structure and ground state.", "r²SCAN puts the magnetic metals Cr, Fe and Co too low in energy beside many of their compounds, so one that has been made can seem unstable, most of all where that element is among its competing phases.", "r²SCAN can give a metal moments that are too large, or that the real one lacks, and can choose the wrong order."], "values": {"plasma_frequency_eV": 2.86, "rms_fermi_velocity_1e5_m_per_s": 2.73, "resistivity_times_mean_free_path_1e-16_ohm_m2": 18.4, "lowest_plasma_frequency_eV": 2.49, "highest_plasma_frequency_eV": 3.48, "resistivity_times_mean_free_path_along_best_axis_1e-16_ohm_m2": 14.0, "resistivity_times_mean_free_path_along_worst_axis_1e-16_ohm_m2": 21.8, "spin_polarisation_of_current_percent": 26}, "structure": {"cell": {"a": 4.801, "c": 7.77}, "sites": [["Nb", "1a", 0, 0, 0], ["Fe", "1b", "1/3", "2/3", 0.065], ["Fe", "1b", "1/3", "2/3", 0.567], ["Fe", "3d", 0.165, 0.835, 0.3162], ["Fe", "3d", 0.5021, 0.4979, 0.8136], ["Al", "1a", 0, 0, 0.6222], ["Al", "1c", "2/3", "1/3", 0.1291], ["Al", "1c", "2/3", "1/3", 0.5045]], "relaxed_in": "r²SCAN", "starting_structure": "a calculated one from the Alexandria database"}, "ground_state": {"method": "r²SCAN", "program": "dft", "energy_above_hull_meV_per_atom": 125, "magnetic_order": "ferrimagnetic"}, "notes_on_the_results": {"notes": ["The plasma frequency is 2.49 eV in the ab plane and 3.48 along c, with a root mean square of 2.86.", "The resistivity times λ is 21.8 × 10⁻¹⁶ Ω m² in the ab plane and 14.0 along c, with a harmonic mean of 18.4.", "The mean plasma frequency is 2.27 eV for the majority spin and 1.74 eV for the minority spin, which add in squares. In these sums the two spins have 0.24 and 0.30 states per eV and atom, with root-mean-square velocities of 3.25 and 2.24 × 10⁵ m/s. With one relaxation time, the current's spin polarisation is 26%, in favour of the majority spin."]}, "run_times": {"this_property": ["r²SCAN single point with band energies, 5 runs (12 atoms, 800 k-points, spin-polarised): from 56 s (bands at 69 k-points) to 79 s (bands at 320 k-points) on 16 vCPUs, summing to 5.3 min.", "BoltzTraP2, band interpolation and Boltzmann transport, 3 runs (12 atoms, 14 bands): from 5 s (69 irreducible k-points) to 7 s (419 irreducible k-points) on 4 vCPUs (Intel Xeon), summing to 18 s.", "Together these used 87 vCPU-minutes."]}}